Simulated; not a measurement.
{"formula": "Na2MgP2O7", "space_group": "R32", "property": "band gap", "method": {"name": "HSE06, without phonons or spin–orbit coupling, but for the values that name the coupling", "program": "dft"}, "notes": ["Coordinates of k are in the reciprocal axes of the conventional cell."], "caution": "The crystal's structure or ground state is in some doubt; see the notes after the results.", "structure": {"cell": {"a": 5.33, "c": 19.538}, "sites": [["Na", "6c", 0, 0, 0.2666], ["Mg", "3a", 0, 0, 0], ["P", "6c", 0, 0, 0.4188], ["O", "3b", 0, 0, 0.5], ["O", "18f", 0.0224, 0.4715, 0.27]], "relaxed_in": "r²SCAN", "starting_structure": "a calculated one from the Alexandria database"}, "values": {"band_gap_eV": 6.17, "gap_type": "indirect, but nearly direct", "valence_top_at": "zone-boundary point k = (0.5, 0, 0.5)", "conduction_bottom_at": "Γ", "least_direct_gap_eV": 6.18, "least_direct_gap_at": "Γ", "band_gap_with_spin_orbit_eV": 6.17}, "ground_state": {"method": "r²SCAN", "program": "dft", "energy_above_hull_meV_per_atom": 85, "band_gap_eV": 5.08, "magnetic_order": "none"}, "notes_on_the_results": {"notes": ["Spin–orbit coupling doesn't change the gap in r²SCAN on this structure, and so is taken not to change HSE06's.", "The remaining notes are on the crystal's structure and ground state.", "The crystal lies 85 meV per atom above another structure of this formula, one built by analogy with a form of Na₂MnP₂O₇, in space group P-1."], "on_the_method": {"known_error": "In our tests on 19 crystals other than halides to which it gave over 6 eV, HSE06 missed the measured gap, mostly an edge of absorption, by 0.65 eV on average, and was usually too narrow."}}, "run_times": {"this_property": ["HSE06 single point with band energies (12 atoms, 36 k-points, bands at 2 k-points): 22 s on 16 vCPUs (Intel Xeon).", "r²SCAN+SOC single point with band energies (12 atoms, 108 k-points, with a search for the band edges over many further k-points): 17 s on 16 vCPUs (Intel Xeon).", "Together these used 10 vCPU-minutes.", "Of these, the runs added for a study of the band edges with spin–orbit coupling (methods run: r²SCAN+SOC) used 4.5 vCPU-minutes.", "A calculation may also rest on runs that weren't added for it."]}}